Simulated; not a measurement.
{"material": "amorphous Ta₀.₈Zr₀.₂O₂.₄ on GaN", "family": "amorphous insulators on GaN and silicon carbide", "design": {"channel": "GaN", "host": "Ta", "guest": "Zr", "share": 0.2, "nitrogen": 0}, "what": "one periodic stack of amorphous Ta₀.₈Zr₀.₂O₂.₄ and GaN(0001), with two interfaces", "formula": "Ga120Ta24Zr6H18N120O81", "method": "Quenched from the melt with the learned potential PET-MAD, and partly relaxed in r²SCAN with the channel's inner planes held. The barriers use this stack's line-up, HSE06 edges for the channel, and dielectric-dependent PBE0 edges for the vibrating glass. The channel is two mirrored halves, whose backs are capped with hydrogen and face each other across a gap.", "check_against_measurements": {"summary": "Barriers for holes were compared with 18 photoemission values from three groups, mostly of simple oxides on GaN. A change of insulator within one group's values was 0.63 eV off, against 1.03 eV for predicting no change, but among the metal oxides alone it was hardly better than predicting no change. Barriers for electrons failed the same check (1.6 eV off, no better than no change), and oxynitrides, the interface's own dipole and the other properties are unchecked.", "properties": {"barrier for holes": {"bar": "missed, with an error in a change of 0.63 eV, where 0.5 was allowed and predicting no change gives 1.03", "least_change_taken_as_resolved": "0.65 eV"}}, "failed": {"barrier for electrons": "an error in a change of 1.63 eV, against a bar of 0.50 and 1.60 for predicting no change"}}, "known_limit": "Against 12 measured cases on GaN and SiC, ten of this method's conduction edges were within about 0.8 eV, as often high as low. MgO's was about 3 eV too low, and that of an oxide of Al and Ti 1.5 eV too high. So a change in the barrier for electrons between insulators was no better than predicting none.", "caveats": ["By our own rule, a cell is partly crystallised if its cations' strongest Bragg peak is over half a perfect crystal's. Glassy ones have 0.15 to 0.4 of it, and some lie between.", "The hybrid's gaps of these glasses can miss those of real films by about 2 eV either way. Silica's is 9.9 eV against a measured 8.9 (Afanas'ev and Stesmans, 2000), and MgO's barriers on GaN are 2.3 eV for holes and 0.1 for electrons, against a measured 1.2 and 2.8 (Supardan and colleagues, 2019)."], "against_photoemission": "This very pair wasn't compared. In the check's Ta₂O₅ on GaN, the insulator's conduction edge over the channel's valence edge is 0.78 eV above one group's measured value, and the barrier for holes is 0.44 eV above one group's measured value. This design may miss by another amount.", "quench_ps": 13.8, "partly_crystallised": false, "strongest_bragg_peak_of_the_cations": 0.229, "barriers_ev": {"electrons": 1.436, "holes": 0.973}, "r2scan_gap_at_one_k_point_ev": 2.236, "largest_force_left_ev_angstrom": 0.094, "structure_from_learned_potential": {"lattice_angstrom": [[9.567, 5.524, 0.0], [-9.567, 5.524, 0.0], [0.0, 0.0, 46.734]], "sites_fractional": [["Ga", 0.9985, 0.5039, 0.5991], ["Ga", 0.1632, 0.8327, 0.6008], ["Ga", 0.9938, 0.0009, 0.6006], ["Ga", 0.1662, 0.3342, 0.5989], ["Ga", 0.3279, 0.6693, 0.5994], ["Ga", 0.3362, 0.1677, 0.6], ["Ga", 0.4963, 0.5027, 0.6017], ["Ga", 0.6636, 0.8364, 0.598], ["Ga", 0.4981, 0.0023, 0.6012], ["Ga", 0.6677, 0.3376, 0.6002], ["Ga", 0.8279, 0.6672, 0.6023], ["Ga", 0.8325, 0.1707, 0.6011], ["N", 0.164, 0.6687, 0.5855], ["N", 0.3304, 0.9994, 0.587], ["N", 0.1658, 0.1654, 0.5873], ["N", 0.3317, 0.5024, 0.5865], ["N", 0.4957, 0.8367, 0.5862], ["N", 0.5006, 0.3391, 0.587], ["N", 0.6625, 0.6669, 0.5869], ["N", 0.8299, 0.0033, 0.5862], ["N", 0.665, 0.1689, 0.5869], ["N", 0.8317, 0.5037, 0.5868], ["N", 0.9952, 0.834, 0.5879], ["N", 0.0007, 0.3367, 0.5861], ["Ga", 0.1665, 0.667, 0.5444], ["Ga", 0.333, 0.9995, 0.5451], ["Ga", 0.1666, 0.1661, 0.545], ["Ga", 0.3337, 0.5006, 0.5448], ["Ga", 0.4991, 0.8342, 0.5446], ["Ga", 0.5004, 0.3347, 0.5451], ["Ga", 0.6661, 0.6659, 0.5451], ["Ga", 0.8331, 0.0009, 0.5447], ["Ga", 0.6666, 0.1667, 0.5452], ["Ga", 0.833, 0.5007, 0.545], ["Ga", 0.9991, 0.833, 0.5456], ["Ga", 1.0, 0.3337, 0.5447], ["N", 0.0, 0.5, 0.5311], ["N", 0.1667, 0.8333, 0.5311], ["N", 0.0, 0.0, 0.5311], ["N", 0.1667, 0.3333, 0.5311], ["N", 0.3333, 0.6667, 0.5311], ["N", 0.3333, 0.1667, 0.5311], ["N", 0.5, 0.5, 0.5311], ["N", 0.6667, 0.8333, 0.5311], ["N", 0.5, 0.0, 0.5311], ["N", 0.6667, 0.3333, 0.5311], ["N", 0.8333, 0.6667, 0.5311], ["N", 0.8333, 0.1667, 0.5311], ["Ga", 0.0, 0.5, 0.4892], ["Ga", 0.1667, 0.8333, 0.4892], ["Ga", 0.0, 0.0, 0.4892], ["Ga", 0.1667, 0.3333, 0.4892], ["Ga", 0.3333, 0.6667, 0.4892], ["Ga", 0.3333, 0.1667, 0.4892], ["Ga", 0.5, 0.5, 0.4892], ["Ga", 0.6667, 0.8333, 0.4892], ["Ga", 0.5, 0.0, 0.4892], ["Ga", 0.6667, 0.3333, 0.4892], ["Ga", 0.8333, 0.6667, 0.4892], ["Ga", 0.8333, 0.1667, 0.4892], ["N", 0.1667, 0.6667, 0.4755], ["N", 0.3333, 1.0, 0.4755], ["N", 0.1667, 0.1667, 0.4755], ["N", 0.3333, 0.5, 0.4755], ["N", 0.5, 0.8333, 0.4755], ["N", 0.5, 0.3333, 0.4755], ["N", 0.6667, 0.6667, 0.4755], ["N", 0.8333, 1.0, 0.4755], ["N", 0.6667, 0.1667, 0.4755], ["N", 0.8333, 0.5, 0.4755], ["N", 0.0, 0.8333, 0.4755], ["N", 1.0, 0.3333, 0.4755], ["Ga", 0.1667, 0.6667, 0.4336], ["Ga", 0.3333, 1.0, 0.4336], ["Ga", 0.1667, 0.1667, 0.4336], ["Ga", 0.3333, 0.5, 0.4336], ["Ga", 0.5, 0.8333, 0.4336], ["Ga", 0.5, 0.3333, 0.4336], ["Ga", 0.6667, 0.6667, 0.4336], ["Ga", 0.8333, 1.0, 0.4336], ["Ga", 0.6667, 0.1667, 0.4336], ["Ga", 0.8333, 0.5, 0.4336], ["Ga", 0.0, 0.8333, 0.4336], ["Ga", 1.0, 0.3333, 0.4336], ["N", 0.0, 0.5, 0.4199], ["N", 0.1667, 0.8333, 0.4199], ["N", 0.0, 0.0, 0.4199], ["N", 0.1667, 0.3333, 0.4199], ["N", 0.3333, 0.6667, 0.4199], ["N", 0.3333, 0.1667, 0.4199], ["N", 0.5, 0.5, 0.4199], ["N", 0.6667, 0.8333, 0.4199], ["N", 0.5, 0.0, 0.4199], ["N", 0.6667, 0.3333, 0.4199], ["N", 0.8333, 0.6667, 0.4199], ["N", 0.8333, 0.1667, 0.4199], ["Ga", 0.0, 0.5, 0.3781], ["Ga", 0.1667, 0.8333, 0.3781], ["Ga", 0.0, 0.0, 0.3781], ["Ga", 0.1667, 0.3333, 0.3781], ["Ga", 0.3333, 0.6667, 0.3781], ["Ga", 0.3333, 0.1667, 0.3781], ["Ga", 0.5, 0.5, 0.3781], ["Ga", 0.6667, 0.8333, 0.3781], ["Ga", 0.5, 0.0, 0.3781], ["Ga", 0.6667, 0.3333, 0.3781], ["Ga", 0.8333, 0.6667, 0.3781], ["Ga", 0.8333, 0.1667, 0.3781], ["N", 0.1667, 0.6667, 0.3644], ["N", 0.3333, 1.0, 0.3644], ["N", 0.1667, 0.1667, 0.3644], ["N", 0.3333, 0.5, 0.3644], ["N", 0.5, 0.8333, 0.3644], ["N", 0.5, 0.3333, 0.3644], ["N", 0.6667, 0.6667, 0.3644], ["N", 0.8333, 1.0, 0.3644], ["N", 0.6667, 0.1667, 0.3644], ["N", 0.8333, 0.5, 0.3644], ["N", 0.0, 0.8333, 0.3644], ["N", 1.0, 0.3333, 0.3644], ["H", 0.3333, 1.0, 0.3425], ["H", 0.1667, 0.1667, 0.3425], ["H", 0.3333, 0.5, 0.3425], ["H", 0.5, 0.8333, 0.3425], ["H", 0.6667, 0.6667, 0.3425], ["H", 0.6667, 0.1667, 0.3425], ["H", 0.8333, 0.5, 0.3425], ["H", 0.0, 0.8333, 0.3425], ["H", 1.0, 0.3333, 0.3425], ["Ga", 0.0038, 0.4985, 0.0014], ["Ga", 0.1658, 0.8353, 0.0027], ["Ga", 0.9988, 0.0009, 0.0018], ["Ga", 0.1681, 0.3323, 0.0005], ["Ga", 0.3367, 0.6727, 0.0017], ["Ga", 0.3347, 0.1688, 0.002], ["Ga", 0.4989, 0.5027, 0.0031], ["Ga", 0.6666, 0.8344, 0.9977], ["Ga", 0.5036, 0.0032, 0.0015], ["Ga", 0.6637, 0.3336, 0.9988], ["Ga", 0.831, 0.6695, 0.999], ["Ga", 0.8354, 0.1696, 0.9984], ["N", 0.1662, 0.6671, 0.0148], ["N", 0.3346, 0.0014, 0.0142], ["N", 0.1676, 0.1676, 0.0151], ["N", 0.3306, 0.5022, 0.0141], ["N", 0.5045, 0.8359, 0.0146], ["N", 0.5011, 0.3358, 0.015], ["N", 0.6664, 0.6704, 0.014], ["N", 0.8296, 0.0012, 0.0128], ["N", 0.6717, 0.173, 0.0133], ["N", 0.8349, 0.5017, 0.0114], ["N", 0.997, 0.832, 0.0143], ["N", 0.0009, 0.3323, 0.0141], ["Ga", 0.1667, 0.6664, 0.0562], ["Ga", 0.3339, 0.0003, 0.056], ["Ga", 0.1669, 0.167, 0.0561], ["Ga", 0.3323, 0.4999, 0.0559], ["Ga", 0.5015, 0.8336, 0.0557], ["Ga", 0.5006, 0.3334, 0.0561], ["Ga", 0.6672, 0.6683, 0.0556], ["Ga", 0.8318, 0.0001, 0.055], ["Ga", 0.6683, 0.1682, 0.0552], ["Ga", 0.8332, 0.5003, 0.0547], ["Ga", 0.999, 0.8327, 0.0559], ["Ga", 0.9999, 0.3325, 0.0556], ["N", 0.0, 0.5, 0.0693], ["N", 0.1667, 0.8333, 0.0693], ["N", 0.0, 0.0, 0.0693], ["N", 0.1667, 0.3333, 0.0693], ["N", 0.3333, 0.6667, 0.0693], ["N", 0.3333, 0.1667, 0.0693], ["N", 0.5, 0.5, 0.0693], ["N", 0.6667, 0.8333, 0.0693], ["N", 0.5, 0.0, 0.0693], ["N", 0.6667, 0.3333, 0.0693], ["N", 0.8333, 0.6667, 0.0693], ["N", 0.8333, 0.1667, 0.0693], ["Ga", 0.0, 0.5, 0.1111], ["Ga", 0.1667, 0.8333, 0.1111], ["Ga", 0.0, 0.0, 0.1111], ["Ga", 0.1667, 0.3333, 0.1111], ["Ga", 0.3333, 0.6667, 0.1111], ["Ga", 0.3333, 0.1667, 0.1111], ["Ga", 0.5, 0.5, 0.1111], ["Ga", 0.6667, 0.8333, 0.1111], ["Ga", 0.5, 0.0, 0.1111], ["Ga", 0.6667, 0.3333, 0.1111], ["Ga", 0.8333, 0.6667, 0.1111], ["Ga", 0.8333, 0.1667, 0.1111], ["N", 0.1667, 0.6667, 0.1248], ["N", 0.3333, 1.0, 0.1248], ["N", 0.1667, 0.1667, 0.1248], ["N", 0.3333, 0.5, 0.1248], ["N", 0.5, 0.8333, 0.1248], ["N", 0.5, 0.3333, 0.1248], ["N", 0.6667, 0.6667, 0.1248], ["N", 0.8333, 1.0, 0.1248], ["N", 0.6667, 0.1667, 0.1248], ["N", 0.8333, 0.5, 0.1248], ["N", 0.0, 0.8333, 0.1248], ["N", 1.0, 0.3333, 0.1248], ["Ga", 0.1667, 0.6667, 0.1667], ["Ga", 0.3333, 1.0, 0.1667], ["Ga", 0.1667, 0.1667, 0.1667], ["Ga", 0.3333, 0.5, 0.1667], ["Ga", 0.5, 0.8333, 0.1667], ["Ga", 0.5, 0.3333, 0.1667], ["Ga", 0.6667, 0.6667, 0.1667], ["Ga", 0.8333, 1.0, 0.1667], ["Ga", 0.6667, 0.1667, 0.1667], ["Ga", 0.8333, 0.5, 0.1667], ["Ga", 0.0, 0.8333, 0.1667], ["Ga", 1.0, 0.3333, 0.1667], ["N", 0.0, 0.5, 0.1804], ["N", 0.1667, 0.8333, 0.1804], ["N", 0.0, 0.0, 0.1804], ["N", 0.1667, 0.3333, 0.1804], ["N", 0.3333, 0.6667, 0.1804], ["N", 0.3333, 0.1667, 0.1804], ["N", 0.5, 0.5, 0.1804], ["N", 0.6667, 0.8333, 0.1804], ["N", 0.5, 0.0, 0.1804], ["N", 0.6667, 0.3333, 0.1804], ["N", 0.8333, 0.6667, 0.1804], ["N", 0.8333, 0.1667, 0.1804], ["Ga", 0.0, 0.5, 0.2223], ["Ga", 0.1667, 0.8333, 0.2223], ["Ga", 0.0, 0.0, 0.2223], ["Ga", 0.1667, 0.3333, 0.2223], ["Ga", 0.3333, 0.6667, 0.2223], ["Ga", 0.3333, 0.1667, 0.2223], ["Ga", 0.5, 0.5, 0.2223], ["Ga", 0.6667, 0.8333, 0.2223], ["Ga", 0.5, 0.0, 0.2223], ["Ga", 0.6667, 0.3333, 0.2223], ["Ga", 0.8333, 0.6667, 0.2223], ["Ga", 0.8333, 0.1667, 0.2223], ["N", 0.1667, 0.6667, 0.236], ["N", 0.3333, 1.0, 0.236], ["N", 0.1667, 0.1667, 0.236], ["N", 0.3333, 0.5, 0.236], ["N", 0.5, 0.8333, 0.236], ["N", 0.5, 0.3333, 0.236], ["N", 0.6667, 0.6667, 0.236], ["N", 0.8333, 1.0, 0.236], ["N", 0.6667, 0.1667, 0.236], ["N", 0.8333, 0.5, 0.236], ["N", 0.0, 0.8333, 0.236], ["N", 1.0, 0.3333, 0.236], ["H", 0.3333, 1.0, 0.2578], ["H", 0.1667, 0.1667, 0.2578], ["H", 0.3333, 0.5, 0.2578], ["H", 0.5, 0.8333, 0.2578], ["H", 0.6667, 0.6667, 0.2578], ["H", 0.6667, 0.1667, 0.2578], ["H", 0.8333, 0.5, 0.2578], ["H", 0.0, 0.8333, 0.2578], ["H", 1.0, 0.3333, 0.2578], ["O", 0.4318, 0.7911, 0.8595], ["Ta", 0.0304, 0.8137, 0.8849], ["O", 0.4635, 0.507, 0.6426], ["O", 0.1152, 0.9631, 0.9114], ["O", 0.0078, 0.0064, 0.9636], ["O", 0.6525, 0.6708, 0.7911], ["O", 0.2146, 0.8514, 0.8781], ["O", 0.3301, 0.6744, 0.6392], ["O", 0.5333, 0.7136, 0.9092], ["O", 0.7789, 0.0891, 0.8099], ["O", 0.2915, 0.8895, 0.7578], ["Ta", 0.7025, 0.6997, 0.9299], ["O", 0.2291, 0.053, 0.7895], ["Zr", 0.3136, 0.2965, 0.6649], ["O", 0.342, 0.2833, 0.9132], ["O", 0.3008, 0.5363, 0.808], ["Ta", 0.232, 0.3198, 0.8813], ["O", 0.0352, 0.9076, 0.8498], ["O", 0.508, 0.2176, 0.8032], ["O", 0.8978, 0.9191, 0.7883], ["O", 0.796, 0.6762, 0.9605], ["O", 0.0485, 0.5637, 0.804], ["Ta", 0.4112, 0.9471, 0.8668], ["O", 0.4493, 0.4337, 0.7571], ["O", 0.1426, 0.1479, 0.6851], ["O", 0.5263, 0.0148, 0.7872], ["O", 0.6325, 0.8207, 0.6372], ["Ta", 0.7948, 0.1605, 0.7202], ["O", 0.9285, 0.859, 0.6897], ["O", 0.6202, 0.5121, 0.916], ["Ta", 0.5544, 0.185, 0.6628], ["O", 0.654, 0.8226, 0.9568], ["O", 0.6291, 0.9973, 0.7344], ["O", 0.9169, 0.6259, 0.8665], ["O", 0.4932, 0.9923, 0.9034], ["O", 0.1721, 0.3289, 0.6395], ["O", 0.6764, 0.1884, 0.6916], ["O", 0.9361, 0.3824, 0.9078], ["O", 0.0381, 0.6602, 0.9128], ["O", 0.0218, 0.3232, 0.7915], ["Ta", 0.1146, 0.4522, 0.8213], ["O", 0.7917, 0.6477, 0.6407], ["O", 0.7801, 0.3361, 0.7996], ["O", 0.1534, 0.5307, 0.6831], ["O", 0.9541, 0.2243, 0.6944], ["Ta", 0.5996, 0.8254, 0.7179], ["O", 0.7728, 0.9803, 0.6968], ["O", 0.0096, 0.512, 0.6387], ["O", 0.3372, 0.1863, 0.9625], ["O", 0.8295, 0.5768, 0.7717], ["Ta", 0.6419, 0.1578, 0.8127], ["Ta", 0.141, 0.7726, 0.7356], ["O", 0.925, 0.3816, 0.8465], ["Zr", 0.0239, 0.3551, 0.6598], ["Ta", 0.8213, 0.7524, 0.7679], ["O", 0.3222, 0.0023, 0.8367], ["Ta", 0.952, 0.0272, 0.6777], ["O", 0.5847, 0.1003, 0.8504], ["O", 0.6674, 0.3346, 0.6402], ["O", 0.0827, 0.1422, 0.8142], ["O", 0.6718, 0.4903, 0.7115], ["Ta", 0.9312, 0.1113, 0.7896], ["O", 0.3408, 0.709, 0.9629], ["O", 0.372, 0.1885, 0.6389], ["Ta", 0.4951, 0.3643, 0.941], ["O", 0.5038, 0.0273, 0.6407], ["O", 0.902, 0.1201, 0.7503], ["O", 0.1245, 0.3318, 0.8525], ["O", 0.9592, 0.0042, 0.6391], ["O", 0.8608, 0.2052, 0.639], ["O", 0.8361, 0.322, 0.7429], ["O", 0.8735, 0.2065, 0.9589], ["O", 0.2208, 0.4704, 0.9089], ["O", 0.3082, 0.7383, 0.9135], ["Ta", 0.399, 0.0805, 0.7747], ["O", 0.7364, 0.7786, 0.7373], ["O", 0.9559, 0.6218, 0.6879], ["O", 0.4559, 0.1989, 0.7434], ["O", 0.4482, 0.2362, 0.6888], ["O", 0.528, 0.0038, 0.9635], ["Zr", 0.5019, 0.8671, 0.9358], ["O", 0.1581, 0.313, 0.961], ["Ta", 0.4911, 0.6884, 0.6584], ["Zr", 0.1567, 0.1154, 0.9377], ["O", 0.2165, 0.8114, 0.6987], ["O", 0.6219, 0.6921, 0.6887], ["O", 0.0524, 0.4981, 0.9607], ["O", 0.1736, 0.5837, 0.8622], ["O", 0.0028, 0.8124, 0.7464], ["Ta", 0.986, 0.5064, 0.8753], ["O", 0.1521, 0.8036, 0.6392], ["O", 0.845, 0.7875, 0.9045], ["O", 0.4828, 0.4938, 0.9635], ["O", 0.0725, 0.5903, 0.7475], ["O", 0.4622, 0.7875, 0.6897], ["Ta", 0.1835, 0.0559, 0.8298], ["O", 0.4728, 0.7156, 0.7479], ["O", 0.1545, 0.8125, 0.9632], ["O", 0.2608, 0.1909, 0.8594], ["O", 0.0654, 0.2037, 0.9098], ["Ta", 0.3636, 0.6333, 0.886], ["Zr", 0.4583, 0.5892, 0.7786], ["Ta", 0.9112, 0.4655, 0.7733], ["O", 0.6238, 0.3305, 0.9602], ["Ta", 0.4919, 0.3698, 0.7224], ["O", 0.3932, 0.4942, 0.8696], ["Zr", 0.7923, 0.6551, 0.6814], ["Ta", 0.1217, 0.6721, 0.6682], ["O", 0.3799, 0.4178, 0.7004], ["Ta", 0.1619, 0.6774, 0.9421], ["Ta", 0.0217, 0.3195, 0.9353]]}, "structure_after_r2scan": {"lattice_angstrom": [[9.567, 5.524, 0.0], [-9.567, 5.524, 0.0], [0.0, 0.0, 46.734]], "sites_fractional": [["Ga", 0.0002, 0.5016, 0.5996], ["Ga", 0.1649, 0.8313, 0.6003], ["Ga", 0.9947, 0.9991, 0.6005], ["Ga", 0.1672, 0.3317, 0.5992], ["Ga", 0.33, 0.6683, 0.6002], ["Ga", 0.336, 0.1649, 0.5992], ["Ga", 0.497, 0.499, 0.6007], ["Ga", 0.6647, 0.8337, 0.5981], ["Ga", 0.4987, 0.0001, 0.6003], ["Ga", 0.6681, 0.3345, 0.6], ["Ga", 0.8302, 0.664, 0.6029], ["Ga", 0.8326, 0.1694, 0.6005], ["N", 0.1659, 0.6663, 0.5856], ["N", 0.3315, 0.9972, 0.5863], ["N", 0.1659, 0.1634, 0.5869], ["N", 0.3325, 0.5012, 0.5867], ["N", 0.497, 0.8339, 0.5862], ["N", 0.5017, 0.3366, 0.5865], ["N", 0.6651, 0.6646, 0.5871], ["N", 0.8304, 0.0012, 0.5863], ["N", 0.665, 0.167, 0.5863], ["N", 0.8333, 0.5011, 0.587], ["N", 0.9961, 0.832, 0.588], ["N", 0.0025, 0.3352, 0.5861], ["Ga", 0.1668, 0.6665, 0.5446], ["Ga", 0.3331, 0.9992, 0.5448], ["Ga", 0.1664, 0.166, 0.5449], ["Ga", 0.3334, 0.5005, 0.5449], ["Ga", 0.4991, 0.8336, 0.5447], ["Ga", 0.5008, 0.3344, 0.5449], ["Ga", 0.6668, 0.6657, 0.5452], ["Ga", 0.8332, 0.0008, 0.5447], ["Ga", 0.6665, 0.1667, 0.5449], ["Ga", 0.8334, 0.5005, 0.5452], ["Ga", 0.9991, 0.8327, 0.5457], ["Ga", 0.0004, 0.3338, 0.5448], ["N", 0.0, 0.5, 0.5311], ["N", 0.1667, 0.8333, 0.5311], ["N", 0.0, 0.0, 0.5311], ["N", 0.1667, 0.3333, 0.5311], ["N", 0.3333, 0.6667, 0.5311], ["N", 0.3333, 0.1667, 0.5311], ["N", 0.5, 0.5, 0.5311], ["N", 0.6667, 0.8333, 0.5311], ["N", 0.5, 0.0, 0.5311], ["N", 0.6667, 0.3333, 0.5311], ["N", 0.8333, 0.6667, 0.5311], ["N", 0.8333, 0.1667, 0.5311], ["Ga", 0.0, 0.5, 0.4892], ["Ga", 0.1667, 0.8333, 0.4892], ["Ga", 0.0, 0.0, 0.4892], ["Ga", 0.1667, 0.3333, 0.4892], ["Ga", 0.3333, 0.6667, 0.4892], ["Ga", 0.3333, 0.1667, 0.4892], ["Ga", 0.5, 0.5, 0.4892], ["Ga", 0.6667, 0.8333, 0.4892], ["Ga", 0.5, 0.0, 0.4892], ["Ga", 0.6667, 0.3333, 0.4892], ["Ga", 0.8333, 0.6667, 0.4892], ["Ga", 0.8333, 0.1667, 0.4892], ["N", 0.1667, 0.6667, 0.4755], ["N", 0.3333, 1.0, 0.4755], ["N", 0.1667, 0.1667, 0.4755], ["N", 0.3333, 0.5, 0.4755], ["N", 0.5, 0.8333, 0.4755], ["N", 0.5, 0.3333, 0.4755], ["N", 0.6667, 0.6667, 0.4755], ["N", 0.8333, 1.0, 0.4755], ["N", 0.6667, 0.1667, 0.4755], ["N", 0.8333, 0.5, 0.4755], ["N", 0.0, 0.8333, 0.4755], ["N", 1.0, 0.3333, 0.4755], ["Ga", 0.1667, 0.6667, 0.4336], ["Ga", 0.3333, 1.0, 0.4336], ["Ga", 0.1667, 0.1667, 0.4336], ["Ga", 0.3333, 0.5, 0.4336], ["Ga", 0.5, 0.8333, 0.4336], ["Ga", 0.5, 0.3333, 0.4336], ["Ga", 0.6667, 0.6667, 0.4336], ["Ga", 0.8333, 1.0, 0.4336], ["Ga", 0.6667, 0.1667, 0.4336], ["Ga", 0.8333, 0.5, 0.4336], ["Ga", 0.0, 0.8333, 0.4336], ["Ga", 1.0, 0.3333, 0.4336], ["N", 0.0, 0.5, 0.4199], ["N", 0.1667, 0.8333, 0.4199], ["N", 0.0, 0.0, 0.4199], ["N", 0.1667, 0.3333, 0.4199], ["N", 0.3333, 0.6667, 0.4199], ["N", 0.3333, 0.1667, 0.4199], ["N", 0.5, 0.5, 0.4199], ["N", 0.6667, 0.8333, 0.4199], ["N", 0.5, 0.0, 0.4199], ["N", 0.6667, 0.3333, 0.4199], ["N", 0.8333, 0.6667, 0.4199], ["N", 0.8333, 0.1667, 0.4199], ["Ga", 0.0, 0.5, 0.3781], ["Ga", 0.1667, 0.8333, 0.3781], ["Ga", 0.0, 0.0, 0.3781], ["Ga", 0.1667, 0.3333, 0.3781], ["Ga", 0.3333, 0.6667, 0.3781], ["Ga", 0.3333, 0.1667, 0.3781], ["Ga", 0.5, 0.5, 0.3781], ["Ga", 0.6667, 0.8333, 0.3781], ["Ga", 0.5, 0.0, 0.3781], ["Ga", 0.6667, 0.3333, 0.3781], ["Ga", 0.8333, 0.6667, 0.3781], ["Ga", 0.8333, 0.1667, 0.3781], ["N", 0.1667, 0.6667, 0.3644], ["N", 0.3333, 1.0, 0.3644], ["N", 0.1667, 0.1667, 0.3644], ["N", 0.3333, 0.5, 0.3644], ["N", 0.5, 0.8333, 0.3644], ["N", 0.5, 0.3333, 0.3644], ["N", 0.6667, 0.6667, 0.3644], ["N", 0.8333, 1.0, 0.3644], ["N", 0.6667, 0.1667, 0.3644], ["N", 0.8333, 0.5, 0.3644], ["N", 0.0, 0.8333, 0.3644], ["N", 1.0, 0.3333, 0.3644], ["H", 0.3333, 1.0, 0.3425], ["H", 0.1667, 0.1667, 0.3425], ["H", 0.3333, 0.5, 0.3425], ["H", 0.5, 0.8333, 0.3425], ["H", 0.6667, 0.6667, 0.3425], ["H", 0.6667, 0.1667, 0.3425], ["H", 0.8333, 0.5, 0.3425], ["H", 0.0, 0.8333, 0.3425], ["H", 1.0, 0.3333, 0.3425], ["Ga", 0.0054, 0.4972, 0.0008], ["Ga", 0.1668, 0.8337, 0.002], ["Ga", 0.9997, 0.9993, 0.0014], ["Ga", 0.169, 0.3306, 0.0], ["Ga", 0.3382, 0.6713, 0.0015], ["Ga", 0.3358, 0.1676, 0.0018], ["Ga", 0.4997, 0.5011, 0.0025], ["Ga", 0.6681, 0.8327, 0.9975], ["Ga", 0.5044, 0.0016, 0.0011], ["Ga", 0.6649, 0.3323, 0.9987], ["Ga", 0.832, 0.6679, 0.9986], ["Ga", 0.8363, 0.1682, 0.998], ["N", 0.1675, 0.6659, 0.0145], ["N", 0.3355, 0.9999, 0.014], ["N", 0.1685, 0.1662, 0.0149], ["N", 0.3317, 0.5005, 0.0139], ["N", 0.506, 0.8347, 0.0144], ["N", 0.5024, 0.3349, 0.0149], ["N", 0.6675, 0.6687, 0.0137], ["N", 0.8311, 0.0003, 0.0126], ["N", 0.6725, 0.1714, 0.0131], ["N", 0.8364, 0.5004, 0.0113], ["N", 0.9983, 0.8305, 0.0141], ["N", 0.002, 0.3312, 0.0138], ["Ga", 0.1667, 0.6663, 0.056], ["Ga", 0.3339, 0.0001, 0.0558], ["Ga", 0.1669, 0.1669, 0.056], ["Ga", 0.3325, 0.4998, 0.0557], ["Ga", 0.5017, 0.8336, 0.0556], ["Ga", 0.5006, 0.3334, 0.056], ["Ga", 0.6673, 0.6681, 0.0554], ["Ga", 0.8319, 1.0, 0.0548], ["Ga", 0.6683, 0.168, 0.055], ["Ga", 0.8335, 0.5002, 0.0545], ["Ga", 0.9992, 0.8326, 0.0556], ["Ga", 1.0, 0.3324, 0.0554], ["N", 0.0, 0.5, 0.0693], ["N", 0.1667, 0.8333, 0.0693], ["N", 0.0, 0.0, 0.0693], ["N", 0.1667, 0.3333, 0.0693], ["N", 0.3333, 0.6667, 0.0693], ["N", 0.3333, 0.1667, 0.0693], ["N", 0.5, 0.5, 0.0693], ["N", 0.6667, 0.8333, 0.0693], ["N", 0.5, 0.0, 0.0693], ["N", 0.6667, 0.3333, 0.0693], ["N", 0.8333, 0.6667, 0.0693], ["N", 0.8333, 0.1667, 0.0693], ["Ga", 0.0, 0.5, 0.1111], ["Ga", 0.1667, 0.8333, 0.1111], ["Ga", 0.0, 0.0, 0.1111], ["Ga", 0.1667, 0.3333, 0.1111], ["Ga", 0.3333, 0.6667, 0.1111], ["Ga", 0.3333, 0.1667, 0.1111], ["Ga", 0.5, 0.5, 0.1111], ["Ga", 0.6667, 0.8333, 0.1111], ["Ga", 0.5, 0.0, 0.1111], ["Ga", 0.6667, 0.3333, 0.1111], ["Ga", 0.8333, 0.6667, 0.1111], ["Ga", 0.8333, 0.1667, 0.1111], ["N", 0.1667, 0.6667, 0.1248], ["N", 0.3333, 1.0, 0.1248], ["N", 0.1667, 0.1667, 0.1248], ["N", 0.3333, 0.5, 0.1248], ["N", 0.5, 0.8333, 0.1248], ["N", 0.5, 0.3333, 0.1248], ["N", 0.6667, 0.6667, 0.1248], ["N", 0.8333, 1.0, 0.1248], ["N", 0.6667, 0.1667, 0.1248], ["N", 0.8333, 0.5, 0.1248], ["N", 0.0, 0.8333, 0.1248], ["N", 1.0, 0.3333, 0.1248], ["Ga", 0.1667, 0.6667, 0.1667], ["Ga", 0.3333, 1.0, 0.1667], ["Ga", 0.1667, 0.1667, 0.1667], ["Ga", 0.3333, 0.5, 0.1667], ["Ga", 0.5, 0.8333, 0.1667], ["Ga", 0.5, 0.3333, 0.1667], ["Ga", 0.6667, 0.6667, 0.1667], ["Ga", 0.8333, 1.0, 0.1667], ["Ga", 0.6667, 0.1667, 0.1667], ["Ga", 0.8333, 0.5, 0.1667], ["Ga", 0.0, 0.8333, 0.1667], ["Ga", 1.0, 0.3333, 0.1667], ["N", 0.0, 0.5, 0.1804], ["N", 0.1667, 0.8333, 0.1804], ["N", 0.0, 0.0, 0.1804], ["N", 0.1667, 0.3333, 0.1804], ["N", 0.3333, 0.6667, 0.1804], ["N", 0.3333, 0.1667, 0.1804], ["N", 0.5, 0.5, 0.1804], ["N", 0.6667, 0.8333, 0.1804], ["N", 0.5, 0.0, 0.1804], ["N", 0.6667, 0.3333, 0.1804], ["N", 0.8333, 0.6667, 0.1804], ["N", 0.8333, 0.1667, 0.1804], ["Ga", 0.0, 0.5, 0.2223], ["Ga", 0.1667, 0.8333, 0.2223], ["Ga", 0.0, 0.0, 0.2223], ["Ga", 0.1667, 0.3333, 0.2223], ["Ga", 0.3333, 0.6667, 0.2223], ["Ga", 0.3333, 0.1667, 0.2223], ["Ga", 0.5, 0.5, 0.2223], ["Ga", 0.6667, 0.8333, 0.2223], ["Ga", 0.5, 0.0, 0.2223], ["Ga", 0.6667, 0.3333, 0.2223], ["Ga", 0.8333, 0.6667, 0.2223], ["Ga", 0.8333, 0.1667, 0.2223], ["N", 0.1667, 0.6667, 0.236], ["N", 0.3333, 1.0, 0.236], ["N", 0.1667, 0.1667, 0.236], ["N", 0.3333, 0.5, 0.236], ["N", 0.5, 0.8333, 0.236], ["N", 0.5, 0.3333, 0.236], ["N", 0.6667, 0.6667, 0.236], ["N", 0.8333, 1.0, 0.236], ["N", 0.6667, 0.1667, 0.236], ["N", 0.8333, 0.5, 0.236], ["N", 0.0, 0.8333, 0.236], ["N", 1.0, 0.3333, 0.236], ["H", 0.3333, 1.0, 0.2578], ["H", 0.1667, 0.1667, 0.2578], ["H", 0.3333, 0.5, 0.2578], ["H", 0.5, 0.8333, 0.2578], ["H", 0.6667, 0.6667, 0.2578], ["H", 0.6667, 0.1667, 0.2578], ["H", 0.8333, 0.5, 0.2578], ["H", 0.0, 0.8333, 0.2578], ["H", 1.0, 0.3333, 0.2578], ["O", 0.4342, 0.7813, 0.8589], ["Ta", 0.0385, 0.8084, 0.8846], ["O", 0.4615, 0.495, 0.6414], ["O", 0.1219, 0.962, 0.9105], ["O", 0.0085, 0.9997, 0.9632], ["O", 0.6597, 0.649, 0.7912], ["O", 0.2202, 0.8432, 0.8772], ["O", 0.3335, 0.6733, 0.6406], ["O", 0.5374, 0.708, 0.9088], ["O", 0.7753, 0.0628, 0.805], ["O", 0.2765, 0.8641, 0.7517], ["Ta", 0.7061, 0.6946, 0.9294], ["O", 0.2267, 0.0185, 0.7895], ["Zr", 0.3157, 0.2838, 0.6647], ["O", 0.3436, 0.2777, 0.913], ["O", 0.2999, 0.5054, 0.807], ["Ta", 0.2337, 0.3108, 0.8811], ["O", 0.0449, 0.9052, 0.8494], ["O", 0.5047, 0.1893, 0.7992], ["O", 0.9081, 0.901, 0.7871], ["O", 0.7998, 0.6715, 0.9601], ["O", 0.0574, 0.5473, 0.803], ["Ta", 0.42, 0.9405, 0.8668], ["O", 0.4618, 0.4135, 0.7564], ["O", 0.1504, 0.1343, 0.6853], ["O", 0.5124, 0.9784, 0.7854], ["O", 0.6314, 0.8078, 0.637], ["Ta", 0.7982, 0.14, 0.7196], ["O", 0.9414, 0.8483, 0.6888], ["O", 0.6229, 0.5067, 0.9156], ["Ta", 0.5636, 0.1742, 0.6625], ["O", 0.6577, 0.8195, 0.9566], ["O", 0.6345, 0.9765, 0.7346], ["O", 0.9286, 0.6244, 0.865], ["O", 0.5059, 0.9893, 0.9027], ["O", 0.17, 0.3179, 0.6396], ["O", 0.6848, 0.1724, 0.6909], ["O", 0.9396, 0.3761, 0.9069], ["O", 0.0444, 0.6577, 0.9124], ["O", 0.0165, 0.3064, 0.7899], ["Ta", 0.1156, 0.4298, 0.8205], ["O", 0.8067, 0.6398, 0.6417], ["O", 0.7772, 0.3092, 0.7975], ["O", 0.1649, 0.5154, 0.6821], ["O", 0.9563, 0.2053, 0.693], ["Ta", 0.6072, 0.8038, 0.7191], ["O", 0.7784, 0.9602, 0.6973], ["O", 0.0185, 0.5095, 0.639], ["O", 0.3398, 0.183, 0.9624], ["O", 0.8371, 0.5551, 0.7719], ["Ta", 0.6347, 0.1304, 0.8095], ["Ta", 0.1252, 0.7364, 0.729], ["O", 0.9265, 0.3753, 0.8456], ["Zr", 0.0225, 0.3451, 0.66], ["Ta", 0.8278, 0.7291, 0.7681], ["O", 0.3337, 0.0053, 0.8385], ["Ta", 0.9595, 0.0156, 0.6781], ["O", 0.5923, 0.0809, 0.848], ["O", 0.6678, 0.327, 0.64], ["O", 0.0972, 0.1392, 0.811], ["O", 0.6832, 0.4689, 0.7102], ["Ta", 0.9359, 0.0913, 0.7874], ["O", 0.3442, 0.7031, 0.9626], ["O", 0.3702, 0.1803, 0.6376], ["Ta", 0.498, 0.3603, 0.9408], ["O", 0.5058, 0.0183, 0.6398], ["O", 0.9156, 0.1025, 0.7483], ["O", 0.1173, 0.3148, 0.8531], ["O", 0.96, 0.0003, 0.6391], ["O", 0.8559, 0.2054, 0.6382], ["O", 0.8412, 0.2998, 0.7419], ["O", 0.8743, 0.2027, 0.9585], ["O", 0.2213, 0.4665, 0.9088], ["O", 0.3142, 0.7374, 0.9132], ["Ta", 0.389, 0.0427, 0.7711], ["O", 0.7406, 0.7509, 0.7369], ["O", 0.9942, 0.6329, 0.6907], ["O", 0.4526, 0.1711, 0.7409], ["O", 0.4518, 0.2193, 0.6872], ["O", 0.526, 0.999, 0.9631], ["Zr", 0.508, 0.8634, 0.9359], ["O", 0.1608, 0.3089, 0.9607], ["Ta", 0.5008, 0.6726, 0.6593], ["Zr", 0.1588, 0.1103, 0.9377], ["O", 0.2481, 0.8043, 0.6957], ["O", 0.6363, 0.679, 0.6871], ["O", 0.0559, 0.4954, 0.9602], ["O", 0.1791, 0.5736, 0.8608], ["O", 0.9956, 0.7821, 0.743], ["Ta", 0.9926, 0.5003, 0.8741], ["O", 0.1645, 0.801, 0.6383], ["O", 0.8483, 0.7799, 0.9039], ["O", 0.4852, 0.491, 0.9629], ["O", 0.0708, 0.5648, 0.7453], ["O", 0.467, 0.7618, 0.6914], ["Ta", 0.1919, 0.0498, 0.8289], ["O", 0.481, 0.6907, 0.7486], ["O", 0.1616, 0.8126, 0.9625], ["O", 0.2672, 0.1914, 0.858], ["O", 0.0679, 0.1984, 0.91], ["Ta", 0.3656, 0.6265, 0.886], ["Zr", 0.4648, 0.5629, 0.7792], ["Ta", 0.9193, 0.4428, 0.7732], ["O", 0.6274, 0.3286, 0.9601], ["Ta", 0.5022, 0.35, 0.7217], ["O", 0.3909, 0.4856, 0.8691], ["Zr", 0.8137, 0.643, 0.6826], ["Ta", 0.1627, 0.6742, 0.6657], ["O", 0.3956, 0.4062, 0.6998], ["Ta", 0.1676, 0.6755, 0.9419], ["Ta", 0.0232, 0.3158, 0.935]]}, "definitions": "The barrier for holes is the channel's valence edge less the insulator's, and that for electrons is the insulator's conduction edge less the channel's. By our own rule, the glass's valence edge passes over one filled level for every 20 anions, which in oxides usually puts it 0.2 to 0.7 eV under the highest, and with nitrogen can put it further. Its conduction edge passes over up to as many empty levels that are spread over fewer than ten atoms.", "run_times": ["r²SCAN and HSE06 on the channel's crystal (4 atoms): 11 s on 16 vCPUs (Intel Xeon).", "melt, quench and vibrations of the glass with PET-MAD, 6 runs (102 atoms): 1,715 to 2,335 s each on 4 vCPUs (AMD EPYC).", "r²SCAN relaxation of the glass in the DFT code, 6 runs (102 atoms): 155 to 706 s each on 16 vCPUs (AMD EPYC, Intel Xeon).", "levels of the glass in the DFT code, once with HSE06 and twice with dielectric-dependent PBE0, 6 runs (102 atoms): 249 to 494 s each on 16 vCPUs (AMD EPYC, Intel Xeon).", "melt and quench of the insulator on the channel with PET-MAD, 10 runs (279 atoms): 646 to 1,707 s each on 16 vCPUs (AMD EPYC, Intel Xeon).", "r²SCAN relaxation of the stack in the DFT code, 10 runs (369 atoms): 388 to 2,560 s each on 16 vCPUs (AMD EPYC, Intel Xeon)."]}